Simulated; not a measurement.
{"formula": "Sr6RhPt", "space_group": "Amm2", "property": "optical response and colour of a metal", "method": {"name": "r²SCAN+rVV10", "program": "dft", "known_error": "In our tests on 21 metals, its reflectance near 633 nm missed the measured one by 4 percentage points in the median, but by 19 to 28 in copper, TiN and AuAl₂, and in an earlier test by 38 in VN."}, "notes": ["The spectrum is that of independent particles, without local fields or spin–orbit coupling. The free electrons' damping isn't calculated, but taken as 0.1 eV. The transitions between bands are smeared by 0.1 eV, and their lifetimes, which would smooth peaks and dips, are left out.", "A reflectance is a flat surface's at normal incidence, and the colour is that of its mirror reflection in daylight. They and ε are means over polarisations. The film is free-standing and has that mean ε, and the sunlight is AM1.5G. The sphere is far smaller than the wavelength, and a value for a range is a mean over photon energy.", "Local fields would change ε most for light polarised perpendicular to its layers.", "The lowest plasmon is taken as the first energy at which ε₁ rises through zero with an ε₂ under 2, or under 5 if that zero is sharp. The strongest peak of energy loss can lie far higher."], "caution": "The crystal's structure or ground state is in some doubt; see the notes after the results.", "structure": {"cell": {"a": 10.026, "b": 4.262, "c": 13.859}, "sites": [["Sr", "2a", 0, 0, 0], ["Sr", "2b", 0.5, 0, 0.1748], ["Sr", "4c", 0.1762, 0, 0.7405], ["Sr", "4c", 0.3188, 0, 0.4374], ["Rh", "2a", 0, 0, 0.3478], ["Pt", "2b", 0.5, 0, 0.8309]], "relaxed_in": "r²SCAN+rVV10", "starting_structure": "a calculated one from the Open Quantum Materials Database"}, "values": {"unscreened_plasma_energy_of_free_electrons_eV": 2.4, "least_unscreened_plasma_energy_over_polarisations_eV": 1.91, "polarisation_of_plasmon_and_onset": "along c", "lowest_plasmon_eV": 5.9, "interband_onset_eV": null, "reflectance_percent": {"450 nm": 46, "550 nm": 52, "633 nm": 54, "650 nm": 55}, "permittivity_at_633_nm": {"ε1": -4.6, "ε2": 11}, "interband_ε2": {"0.5 eV": 49, "0.75 eV": 35, "1 eV": 25, "1.25 eV": 20, "1.5 eV": 16, "2 eV": 10, "3 eV": 5.5, "5 eV": 2.6}, "plasmonic_quality_−ε1/ε2_at_633_nm": 0.43, "colour_CIELAB": {"L*": 77, "a*": 0, "b*": 6, "C*": 6}, "sunlight_absorbed_by_an_opaque_piece_percent": 44, "daylight_through_a_10_nm_film_percent": 44, "width_of_hyperbolic_range_eV": 0.0, "absorption_of_a_small_sphere_in_water_um2_per_um3": {"400 to 700 nm": 36, "700 to 1350 nm": 8.1}, "mean_interband_ε2_from_800_to_2500_nm": 28}, "ground_state": {"method": "r²SCAN+rVV10", "program": "dft", "energy_above_hull_meV_per_atom": 18, "magnetic_order": "none"}, "notes_on_the_results": {"notes": ["The free electrons' plasma energy is 2.40 eV (1.9 along a, 2.6 along b and 2.6 along c). The plasmon is given for light polarised along c, where the crystal conducts best. With the transitions between bands, the lowest plasmon lies at 5.90 eV, where that polarisation's ε₁ rises through zero and ε₂, with the free electrons' part, is 1.7. By axis, the lowest plasmons are: 6.39 eV (a zero at 0.26 eV is too damped) along a, 6.01 eV along b and 5.90 eV along c.", "For light polarised along c, the ε₂ of the transitions between bands is already over 1 at 0.3 eV, the lowest energy that is looked at, so no onset is given. A clear window, in which it stays under 1 just above the plasmon, is looked for only where the plasmon lies under 5 eV.", "At 633 nm, by axis, ε is −6.8 + 14i along a, −2.1 + 9.9i along b and −5.0 + 8.5i along c. Depending on the polarisation, it reflects 60% along a, 47% along b and 55% along c, a contrast of 12 points by the unrounded values.", "The absorption of a small sphere of it in water has no strong, clear peak between 0.5 and 5 eV, but rises to 104 μm² per μm³ by 5 eV. The sphere's plasmon needs ε₁ near −3.5 and a small ε₂.", "From 7.45 eV to 8 eV, the highest that is looked at, ε₁ is negative for one polarisation and positive for another, and that is the widest of several such stretches. But to count as hyperbolic it has to be larger in size than ε₂ in both, and no such range is 0.05 eV wide. Within that stretch it comes nearest at 7.99 eV, where ε is 0.18 + 1.1i along a, −0.34 + 1.5i along b and −0.04 + 1.3i along c.", "The remaining notes are on the crystal's structure and ground state.", "Another structure of this formula, one from Alexandria in space group P-31c, lies 6 meV per atom below the crystal."]}, "run_times": {"this_property": ["r²SCAN+rVV10 single point with independent-particle optics (8 atoms, 240 k-points, 120-point k-mesh for the optics, 167 bands, k·p interpolation between the k-points): 3.0 min on 4 vCPUs (AMD EPYC)."]}}